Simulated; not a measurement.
{"formula": "Nb2Co3Ir3", "space_group": "Pm", "property": "Mössbauer parameters", "of": {"nucleus": "193Ir"}, "method": {"name": "r²SCAN", "program": "dft", "known_error": "These runs use the DFT code's usual PAW data, as the ground state did."}, "notes": ["The hyperfine field rests on the calculated magnetic order, leaves out its orbital and dipolar parts, which can be as large, and isn't given as a value. It has hardly been tested at this nucleus, and may be several times off.", "Spin–orbit coupling is left out, which can move the gradients at and beside Ir. In our tests it moved some heavy elements' by next to nothing, and Bi's in Bi₂Se₃ by over half.", "The gradients are those of the magnetic state, whose order, uneven filling of the orbitals or slight distortion can give a site a gradient or an asymmetry that the structure's symmetry forbids.", "The remaining notes are on the crystal's structure and ground state.", "r²SCAN puts the magnetic metals Cr, Fe and Co too low in energy beside many of their compounds, so one that has been made can seem unstable, most of all where that element is among its competing phases.", "r²SCAN can give a metal moments that are too large, or that the real one lacks, and can choose the wrong order."], "values": {"sites": {"Ir1": {"isomer_shift_mm_per_s": 1.26, "quadrupole_splitting_mm_per_s": -2.16, "Vzz_1e21_V_per_m2": -13.4, "asymmetry": 0.53, "Vzz_axis": "along b", "contact_hyperfine_field_T": null}, "Ir2": {"isomer_shift_mm_per_s": 1.3, "quadrupole_splitting_mm_per_s": 1.93, "Vzz_1e21_V_per_m2": 12.5, "asymmetry": 0.1, "Vzz_axis": "at 35° to its shortest bond (to Co)", "contact_hyperfine_field_T": null}, "Ir3": {"isomer_shift_mm_per_s": 1.22, "quadrupole_splitting_mm_per_s": 2.24, "Vzz_1e21_V_per_m2": 13.9, "asymmetry": 0.52, "Vzz_axis": "at 83° to its shortest bond (to Ir)", "contact_hyperfine_field_T": null}}, "mean_isomer_shift_mm_per_s": 1.26}, "structure": {"cell": {"a": 5.387, "b": 4.343, "c": 5.401, "beta": 119.8}, "sites": [["Nb", "1a", 0, 0, 0], ["Nb", "1b", 0.3277, 0.5, 0.6626], ["Co", "1a", 0.5021, 0, 0.0049], ["Co", "1a", 0.9903, 0, 0.493], ["Co", "1b", 0.342, 0.5, 0.1708], ["Ir", "1a", 0.4929, 0, 0.4793], ["Ir", "1b", 0.8153, 0.5, 0.1628], ["Ir", "1b", 0.8351, 0.5, 0.6567]], "relaxed_in": "r²SCAN", "starting_structure": "a calculated one from the Open Quantum Materials Database"}, "ground_state": {"method": "r²SCAN", "program": "dft", "energy_above_hull_meV_per_atom": 14, "magnetic_order": "antiferromagnetic"}, "notes_on_the_results": {"notes": ["The parameters are for atoms at rest. Velocities are for the γ ray of 73 keV. The splitting has the sign of eQVzz, for the ground level's tabulated quadrupole moment Q of +751 mb (Stone, IAEA, INDC(NDS)-0833, 2021). A site's number counts its element's sites in the structure's order.", "At Ir1 the calculation gives a contact hyperfine field of size 12.0 T.", "At Ir2 the calculation gives a contact hyperfine field of size 14.9 T.", "At Ir3 the calculation gives a contact hyperfine field of size 17.9 T.", "By Löwdin's projections in the DFT code, Ir1's d orbitals hold 7.95 electrons, and dxy + dx²−y² − (dxz + dyz)/2 − dz² is +0.03, with z along the axis of Vzz; Ir2's d orbitals hold 7.96 electrons, and dxy + dx²−y² − (dxz + dyz)/2 − dz² is 0.00, with z along the axis of Vzz; Ir3's d orbitals hold 7.93 electrons, and dxy + dx²−y² − (dxz + dyz)/2 − dz² is +0.01, with z along the axis of Vzz. These counts move charge from anions to cations, so they compare only between sites with like neighbours, and to about 0.03 electron. A positive imbalance makes Vzz more positive, but uneven p orbitals, which aren't counted, often outweigh it.", "The isomer shift is against Ir metal, from the density at the nucleus by a straight line that is fitted to the measured shifts of 7 sites. So few sites make the known error itself unsure, and five of them are complex ions, which we calculated in salts of our own choice."]}, "run_times": {"this_property": ["r²SCAN single point with electric field gradients (16 atoms, 880 k-points, spin-polarised): 3.4 min on 16 vCPUs (Intel Xeon).", "r²SCAN single point with electric field gradients on a coarser k-mesh as a check (16 atoms, 392 k-points, spin-polarised): 3.7 min on 16 vCPUs (Intel Xeon).", "r²SCAN single point (16 atoms, 392 k-points, spin-polarised): 3.6 min on 16 vCPUs (AMD EPYC).", "Together these used 2.8 vCPU-hours."]}}